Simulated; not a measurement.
{"subject": "A step of wet etching: the Si–H bond of Si(OSiH₃)₃–H, attacked in water by OH⁻ with N(CH₃)₄⁺, with 3 further water molecules", "context": "The cluster is a free molecule that stands for one site of silicon's native oxide, with no lattice to hold it. The etchant is met in concentrated TMAH. Clusters and etchants are crossed systematically, so this needn't be a workable etch, and one step's rate isn't a film's etch rate.", "cluster_smiles": "[SiH3]O[Si:1](O[SiH3])(O[SiH3])[H:2]", "etchant_smiles": "[OH-:3].C[N+](C)(C)C", "numbered_atoms": "1 is the centre, 2 leaves it, and 3 or an atom like it attacks. Protons on N, O, S and halogens are free to move, so the names are of the starting forms.", "total_charge": 0, "method": {"search": "A learned potential (OrbMol-v2), with a correction for the solvent that we fitted to DFT, searched at random for the complexes, intermediates and saddles, with protons passing directly or by way of the other molecules. It kept only paths on which the named etchant breaks the named bond, though a water may bind the centre too, and which leave the cluster's other bonds whole. So an attack by another of the molecules, on another bond or on a capping group may be faster. Most of that search ran on a quicker network that we taught to copy the potential, which then refined the lowest. All structures are closed shells, so no path by way of radicals, or of the solid's own electrons and holes, was searched.", "structures_and_vibrations": "B3LYP-D4 in PySCF, in a C-PCM continuum of water with SMD's radii (but at least 2 Å for metals), then converged the lowest candidates, followed each saddle downhill to both its ends by relaxations in short steps, and gave the vibrations, by differences of its forces. Its basis is def2-SVP on H to F, and def2-TZVP on heavier atoms without the main groups' f functions, with diffuse functions on N, chalcogens and halogens. Every structure, vibration and energy here is from DFT or beyond. ", "energies": "Final energies are single points by PySCF, in the def2-TZVPD basis with density fitting, in SMD's continuum of water at 25 °C, with SMD18's radii for Br and I and at least 2 Å for each metal. Elements past Kr have def2's scalar-relativistic core potentials, and there is no other relativity, no spin–orbit coupling and no counterpoise correction. The second continuum is C-PCM, with 1.2 times the van der Waals radii (1.32 Å for H, and at least 2.4 Å for metals) and no surface tensions. The values in a vacuum are on the same structures. There most ions with two or more negative charges don't bind their last electrons, which only the basis holds in. CCSD(T) is a composite estimate of its basis limit in a vacuum, with ωB97M-V's solvation energy added: Hartree–Fock in quadruple zeta, MP2's correlation extrapolated from triple and quadruple zeta (both by PySCF), and Psi4's DLPNO-CCSD(T) less its local MP2 in triple zeta, with its normal cut-offs, but for a tight one on pairs and looser ones on triples. The bases are jun-cc-pV(n+d)Z for H, B to F and Al to Cl, cc-pwCVnZ for the d block, and aug-cc-pwCVnZ less its highest diffuse shell for the heavier p block, with core potentials from Cu on. The d block's outer cores and the heavier p block's d shells are correlated, and other cores are frozen. On 14 small reactions of ours, the local approximation was 0.014 eV (0.6% of their mean size) from canonical CCSD(T) on average, and at most 0.04 eV (3%), and bound every complex a little too weakly.", "charges_and_bond_orders": "Charges, Wiberg's bond orders (both in intrinsic atomic orbitals) and frontier levels are ωB97M-V's in SMD. Atoms are numbered by their lines in that point's own structure, and angles are in degrees.", "free_energies": "A free energy adds to each method's energy the zero-point and thermal terms of a rigid rotor and harmonic oscillator, with Grimme's free-rotor entropy for soft modes, at 1 mol/L. Each state is the lowest arrangement that was found for it, with no symmetry number or entropy of conformers, so values are for one bond. Changes of conformer and of hydrogen bonds, the moves of protons away from an intermediate's centre or within the reactants' and products' complexes, and a metal's uptake of water are all taken to be fast.", "barriers_and_rates": "The barrier is the largest rise in free energy along the path, from the separate reactants, their complex, or any intermediate that is reached before that rise's top. B3LYP-D4, with estimated thermal terms, judges which minima off the path are so reached. But where such a minimum seemed deep enough to raise the barrier, and its way in lay within about 30 kJ/mol of that top, ωB97M-V at 25 °C settles it for all methods. Every method's barrier is along the path that is lowest by ωB97M-V, which needn't be its own lowest. Rates are Eyring's, with no tunnelling or recrossing. The continuum is that of pure water at 25 °C at every temperature, which is a rough stand-in for a hot or concentrated bath, and its own entropy is counted in the energy. Bringing molecules together costs a gas's entropy here, so a barrier from the separate reactants probably grows too fast with temperature, by roughly 15 kJ/mol in 100 K, and these rates give no reliable activation energy."}, "known_errors": "These calculations missed their check against measurements, in every method. On 31 measured rates of molecules in water, ωB97M-V's barriers are 13 kJ/mol (17%) off on average, which is over a hundredfold in rate. It orders 49 of 53 clearly different pairs of molecules' rates rightly, but its differences are about as far off as the measured ones are large. Against 19 etch rates of Si, Ge and their compounds, each taken as one site's barrier, it's 27 kJ/mol (30%) off, and orders only 16 of 21 clear pairs rightly, so it doesn't predict selectivities. Its 22 activation energies are 30 kJ/mol (51%) too low on average. No molecule tested an oxidation, fluoride's attack on Si, or any bond of Si or Ge but Si–O, and nothing tested HfO₂, ZrO₂, a low-k film or any III–V compound but AlN. For Si–Si and Si–H bonds, ωB97M-V's barriers are 4 kJ/mol (5%) off on average against five etch rates of silicon, in baths with no oxidant. Water's own path also runs in such a bath, so a barrier above water's doesn't mean that this etchant slows the step. In our own tests, three new searches in place of the one, with an earlier and less thorough way of following them up, moved 102 barriers by 4 kJ/mol (6%) on average, 13 of them by over 10, and by at most 26. Converging and vibrating the structures again in a triple-zeta basis on every atom moved 21 smaller cases' barriers by 1.2 kJ/mol (1.4%) on average, and by at most 4. The forces leave out the grid's response. Adding it, on a finer grid, moved 34 structures' free energies by 0.3 kJ/mol on average (0.4% of a typical barrier), and by at most 3.", "separate_reactants": {"about": "The zero of every level is the cluster alone at 1 mol/L, and the etchant together with its waters at 1 mol/L, each in the continuum. That leaves out the coming together of C₄H₁₂N⁺ and OH⁻ from a dilute bath, whose free energy is +6 kJ/mol by ωB97M-V at 1 mol/L, from three waters round each.", "cluster": {"centre": "Si3", "centre's_charge": 1.69, "centre's_neighbours": [{"atoms": "Si3–H11", "group": "H, which leaves", "length_ang": 1.463, "bond_order": 0.85, "charge": -0.19}, {"atoms": "Si3–O2", "group": "O(Si)", "length_ang": 1.627, "bond_order": 0.73, "charge": -1.02, "hydrogen_bonds_accepted": 0, "angle_from_the_leaving_atom": 109}, {"atoms": "Si3–O4", "group": "O(Si)", "length_ang": 1.628, "bond_order": 0.73, "charge": -1.02, "hydrogen_bonds_accepted": 0, "angle_from_the_leaving_atom": 109}, {"atoms": "Si3–O6", "group": "O(Si)", "length_ang": 1.628, "bond_order": 0.73, "charge": -1.02, "hydrogen_bonds_accepted": 0, "angle_from_the_leaving_atom": 109}], "highest_filled_eV": -10.949, "lowest_empty_eV": 0.882}, "etchant_with_its_waters": {"molecules": "C₄H₁₂N⁺ + OH⁻ + 3 H₂O", "highest_filled_eV": -9.823}}, "mechanism": "associative: the centre takes a new group, and the bond breaks afterwards", "lowest_path_found": [{"point": "the reactants' complex", "molecules": "Si₄H₁₀O₃ + C₄H₁₂N⁺ + OH⁻ + 3 H₂O", "free_energy_at_25_C_kJ_per_mol": {"ωB97M-V": 33.9, "PBE0-D3(BJ)": 32.4, "r²SCAN-D4": 34.6, "LC-ωPBE-D3(BJ)": 33.1, "ωB97M-V in C-PCM": 37.6}, "energy_without_thermal_terms_by_ωB97M-V_kJ_per_mol": -28.9, "centre": "Si3", "centre's_charge": 1.67, "centre's_neighbours": [{"atoms": "Si3–H8", "group": "H, which leaves", "length_ang": 1.462, "bond_order": 0.86, "charge": -0.18}, {"atoms": "Si3–O2", "group": "O(Si)", "length_ang": 1.62, "bond_order": 0.75, "charge": -1.01, "hydrogen_bonds_accepted": 0, "angle_from_the_leaving_atom": 111}, {"atoms": "Si3–O4", "group": "O(Si)", "length_ang": 1.633, "bond_order": 0.73, "charge": -1.0, "hydrogen_bonds_accepted": 1, "angle_from_the_leaving_atom": 108}, {"atoms": "Si3–O6", "group": "O(Si)", "length_ang": 1.636, "bond_order": 0.72, "charge": -1.01, "hydrogen_bonds_accepted": 1, "angle_from_the_leaving_atom": 109}], "imaginary_modes_counted_as_real_per_cm": ["74i"]}, {"point": "saddle 1", "what": "Between the two ends of its descents, Si3–O9 forms.", "unstable_mode_per_cm": "90i", "that_mode_mostly_changes": ["Si3–O9"], "free_energy_at_25_C_kJ_per_mol": {"ωB97M-V": 43.9, "PBE0-D3(BJ)": 49.9, "r²SCAN-D4": 43.4, "LC-ωPBE-D3(BJ)": 49.1, "ωB97M-V in C-PCM": 38.9}, "energy_without_thermal_terms_by_ωB97M-V_kJ_per_mol": -29.2, "centre": "Si3", "centre's_charge": 1.65, "centre's_neighbours": [{"atoms": "Si3–H8", "group": "H, which leaves", "length_ang": 1.461, "bond_order": 0.84, "charge": -0.2}, {"atoms": "Si3–O2", "group": "O(Si)", "length_ang": 1.631, "bond_order": 0.72, "charge": -1.0, "hydrogen_bonds_accepted": 0, "angle_from_the_leaving_atom": 115}, {"atoms": "Si3–O4", "group": "O(Si)", "length_ang": 1.635, "bond_order": 0.72, "charge": -1.0, "hydrogen_bonds_accepted": 0, "angle_from_the_leaving_atom": 116}, {"atoms": "Si3–O6", "group": "O(Si)", "length_ang": 1.665, "bond_order": 0.67, "charge": -1.02, "hydrogen_bonds_accepted": 0, "angle_from_the_leaving_atom": 104}, {"atoms": "Si3–O9", "group": "OH", "length_ang": 2.604, "bond_order": 0.13, "charge": -0.91, "hydrogen_bonds_accepted": 2, "angle_from_the_leaving_atom": 74}]}, {"point": "intermediate 1", "what": "an adduct", "molecules": "Si₄H₁₁O₄⁻ + C₄H₁₂N⁺ + 3 H₂O", "free_energy_at_25_C_kJ_per_mol": {"ωB97M-V": -8.0, "PBE0-D3(BJ)": -0.8, "r²SCAN-D4": -3.2, "LC-ωPBE-D3(BJ)": -4.6, "ωB97M-V in C-PCM": -14.6}, "energy_without_thermal_terms_by_ωB97M-V_kJ_per_mol": -87.1, "centre": "Si3", "centre's_charge": 1.6, "centre's_neighbours": [{"atoms": "Si3–H8", "group": "H, which leaves", "length_ang": 1.486, "bond_order": 0.78, "charge": -0.25}, {"atoms": "Si3–O2", "group": "O(Si)", "length_ang": 1.773, "bond_order": 0.53, "charge": -1.01, "hydrogen_bonds_accepted": 1, "angle_from_the_leaving_atom": 89}, {"atoms": "Si3–O4", "group": "O(Si)", "length_ang": 1.829, "bond_order": 0.49, "charge": -1.01, "hydrogen_bonds_accepted": 1, "angle_from_the_leaving_atom": 89}, {"atoms": "Si3–O6", "group": "O(Si)", "length_ang": 1.681, "bond_order": 0.66, "charge": -1.01, "hydrogen_bonds_accepted": 0, "angle_from_the_leaving_atom": 122}, {"atoms": "Si3–O9", "group": "OH", "length_ang": 1.69, "bond_order": 0.69, "charge": -0.87, "hydrogen_bonds_accepted": 1, "angle_from_the_leaving_atom": 122}], "imaginary_modes_counted_as_real_per_cm": ["25i"]}, {"point": "saddle 2", "what": "Between the two ends of its descents, Si3–H8 breaks.", "unstable_mode_per_cm": "280i", "that_mode_mostly_changes": ["Si3–H8"], "free_energy_at_25_C_kJ_per_mol": {"ωB97M-V": 40.5, "PBE0-D3(BJ)": 40.4, "r²SCAN-D4": 34.1, "LC-ωPBE-D3(BJ)": 43.9, "ωB97M-V in C-PCM": 43.3}, "energy_without_thermal_terms_by_ωB97M-V_kJ_per_mol": -19.0, "centre": "Si3", "centre's_charge": 1.83, "centre's_neighbours": [{"atoms": "Si3–H8", "group": "H, which leaves", "length_ang": 2.273, "bond_order": 0.2, "charge": -0.42}, {"atoms": "Si3–O2", "group": "O(Si)", "length_ang": 1.638, "bond_order": 0.7, "charge": -1.01, "hydrogen_bonds_accepted": 0, "angle_from_the_leaving_atom": 79}, {"atoms": "Si3–O4", "group": "O(Si)", "length_ang": 1.638, "bond_order": 0.7, "charge": -1.01, "hydrogen_bonds_accepted": 0, "angle_from_the_leaving_atom": 79}, {"atoms": "Si3–O6", "group": "O(Si)", "length_ang": 1.673, "bond_order": 0.64, "charge": -1.02, "hydrogen_bonds_accepted": 0, "angle_from_the_leaving_atom": 179}, {"atoms": "Si3–O9", "group": "OH", "length_ang": 1.635, "bond_order": 0.77, "charge": -0.9, "hydrogen_bonds_accepted": 0, "angle_from_the_leaving_atom": 81}]}, {"point": "intermediate 2", "what": "an intermediate with the bond broken and a new group on the centre", "molecules": "Si₄H₁₀O₄ + C₄H₁₂N⁺ + H⁻ + 3 H₂O", "free_energy_at_25_C_kJ_per_mol": {"ωB97M-V": 12.9, "PBE0-D3(BJ)": 10.4, "r²SCAN-D4": 2.1, "LC-ωPBE-D3(BJ)": 17.2, "ωB97M-V in C-PCM": 8.1}, "energy_without_thermal_terms_by_ωB97M-V_kJ_per_mol": -51.2, "centre": "Si3", "centre's_charge": 1.91, "centre's_neighbours": [{"atoms": "Si3–H8", "group": "H, which leaves", "length_ang": 3.464, "bond_order": 0, "charge": -0.51}, {"atoms": "Si3–O2", "group": "O(Si)", "length_ang": 1.624, "bond_order": 0.71, "charge": -1.01, "hydrogen_bonds_accepted": 0, "angle_from_the_leaving_atom": 91}, {"atoms": "Si3–O4", "group": "O(Si)", "length_ang": 1.643, "bond_order": 0.69, "charge": -1.01, "hydrogen_bonds_accepted": 1, "angle_from_the_leaving_atom": 94}, {"atoms": "Si3–O6", "group": "O(Si)", "length_ang": 1.627, "bond_order": 0.72, "charge": -1.01, "hydrogen_bonds_accepted": 0, "angle_from_the_leaving_atom": 143}, {"atoms": "Si3–O9", "group": "OH", "length_ang": 1.606, "bond_order": 0.84, "charge": -0.96, "hydrogen_bonds_accepted": 0, "angle_from_the_leaving_atom": 34}]}, {"point": "saddle 3", "what": "Between the two ends of its descents, H27 moves from O9 to H8.", "unstable_mode_per_cm": "361i", "that_mode_mostly_changes": ["H8–H27"], "free_energy_at_25_C_kJ_per_mol": {"ωB97M-V": 29.9, "PBE0-D3(BJ)": 31.8, "r²SCAN-D4": 25.2, "LC-ωPBE-D3(BJ)": 36.1, "ωB97M-V in C-PCM": 23.4}, "energy_without_thermal_terms_by_ωB97M-V_kJ_per_mol": -31.4, "centre": "Si3", "centre's_charge": 1.93, "centre's_neighbours": [{"atoms": "Si3–H8", "group": "H, which leaves", "length_ang": 4.329, "bond_order": 0, "charge": -0.65}, {"atoms": "Si3–O2", "group": "O(Si)", "length_ang": 1.628, "bond_order": 0.71, "charge": -1.01, "hydrogen_bonds_accepted": 1, "angle_from_the_leaving_atom": 80}, {"atoms": "Si3–O4", "group": "O(Si)", "length_ang": 1.631, "bond_order": 0.71, "charge": -1.01, "hydrogen_bonds_accepted": 1, "angle_from_the_leaving_atom": 103}, {"atoms": "Si3–O6", "group": "O(Si)", "length_ang": 1.613, "bond_order": 0.74, "charge": -1.01, "hydrogen_bonds_accepted": 0, "angle_from_the_leaving_atom": 140}, {"atoms": "Si3–O9", "group": "OH", "length_ang": 1.622, "bond_order": 0.78, "charge": -0.89, "hydrogen_bonds_accepted": 0, "angle_from_the_leaving_atom": 37}], "other_changing_bonds": [{"atoms": "H8–H27", "length_ang": 2.341, "bond_order": 0}]}, {"point": "the products' complex", "molecules": "Si₄H₉O₄⁻ + C₄H₁₂N⁺ + H₂ + 3 H₂O", "free_energy_at_25_C_kJ_per_mol": {"ωB97M-V": -102.2, "PBE0-D3(BJ)": -93.8, "r²SCAN-D4": -104.4, "LC-ωPBE-D3(BJ)": -97.8, "ωB97M-V in C-PCM": -108.0}, "energy_without_thermal_terms_by_ωB97M-V_kJ_per_mol": -155.0, "centre": "Si3", "centre's_charge": 1.86, "centre's_neighbours": [{"atoms": "Si3–H8", "group": "H₂, which leaves", "length_ang": 3.692, "bond_order": 0, "charge": 0.0}, {"atoms": "Si3–O2", "group": "O(Si)", "length_ang": 1.652, "bond_order": 0.68, "charge": -1.02, "hydrogen_bonds_accepted": 0}, {"atoms": "Si3–O4", "group": "O(Si)", "length_ang": 1.648, "bond_order": 0.68, "charge": -1.02, "hydrogen_bonds_accepted": 0}, {"atoms": "Si3–O6", "group": "O(Si)", "length_ang": 1.647, "bond_order": 0.67, "charge": -1.02, "hydrogen_bonds_accepted": 0}, {"atoms": "Si3–O9", "group": "O", "length_ang": 1.573, "bond_order": 1.0, "charge": -1.07, "hydrogen_bonds_accepted": 2}]}], "barrier": {"at_25_C_kJ_per_mol": {"ωB97M-V": 48.5, "PBE0-D3(BJ)": 49.9, "r²SCAN-D4": 43.4, "LC-ωPBE-D3(BJ)": 49.1, "ωB97M-V in C-PCM": 57.9}, "range_over_the_methods_kJ_per_mol": 14.5, "that_range_as_percent_of_ωB97M-V's_barrier": 30, "by_ωB97M-V_it_runs": "from intermediate 1 to saddle 2", "its_parts_by_ωB97M-V_kJ_per_mol": {"energy_in_a_vacuum": 99.2, "the_continuum": -31.2, "zero_point_energy": -16.9, "thermal_enthalpy": 1.4, "minus_T_times_entropy": -4.1}, "the_same_rise_by_the_structures'_B3LYP-D4_kJ_per_mol": 51.1}, "rates": [{"celsius": 25, "barrier_by_ωB97M-V_kJ_per_mol": 48.5, "log10_of_the_rate_per_second_with_1_mol_per_L_of_etchant_with_its_parts_together": {"ωB97M-V": 4.3, "PBE0-D3(BJ)": 4.1, "r²SCAN-D4": 5.2, "LC-ωPBE-D3(BJ)": 4.2, "ωB97M-V in C-PCM": 2.6}}, {"celsius": 80, "barrier_by_ωB97M-V_kJ_per_mol": 55.8, "log10_of_the_rate_per_second_with_1_mol_per_L_of_etchant_with_its_parts_together": {"ωB97M-V": 4.6, "PBE0-D3(BJ)": 3.7, "r²SCAN-D4": 4.7, "LC-ωPBE-D3(BJ)": 3.8, "ωB97M-V in C-PCM": 4.3}}], "net_reaction": {"about": "That bond's reaction with the neutral reagent, between separate molecules in the continuum with no explicit water, each at 1 mol/L but for water, which is pure. Against eight measured equilibria, ωB97M-V's net reactions are 28 kJ/mol (109%) too favourable for the four in which HF replaces a borate's OH, and 6 (47%) off on average for the rest.", "smiles": "O + [SiH3]O[SiH](O[SiH3])O[SiH3] >> O[Si](O[SiH3])(O[SiH3])O[SiH3] + [H][H]", "free_energy_at_25_C_kJ_per_mol": {"ωB97M-V": -85.3, "PBE0-D3(BJ)": -78.4, "r²SCAN-D4": -92.1, "LC-ωPBE-D3(BJ)": -81.6, "CCSD(T)": -84.3, "ωB97M-V in C-PCM": -93.2}, "energy_without_thermal_terms_by_ωB97M-V_kJ_per_mol": -74.0}, "other_saddles_or_held_points": {"about": "These are the structures' own B3LYP-D4 energies, with no thermal terms, above the reactants' complex. None is on the paths above.", "list": [{"between": ["intermediate 1", "a side reaction's product"], "is_a_saddle": true, "energy_kJ_per_mol": 10.4, "changing_bonds_ang": ["Si–H 1.91", "Si–H 2.05"]}]}, "starts_in_the_search": 7103, "series": ["Si–H, with SiH₃ or OSiH₃ on the centre, in which what changes is the number of OSiH₃ groups on the centre", "Si(OSiH₃)₃–H with each etchant"], "structures_ang": {"the separate cluster": ["Si 1.276 -0.475 -2.249", "O 0.045 0.480 -1.705", "Si -1.075 0.769 -0.561", "O -0.399 1.595 0.669", "Si 0.950 1.862 1.581", "O -1.669 -0.642 -0.009", "Si -1.509 -1.902 1.044", "H 1.302 -1.741 -1.478", "H 2.558 0.246 -2.074", "H 1.051 -0.760 -3.684", "H -2.163 1.560 -1.137", "H 2.108 1.162 0.973", "H 0.714 1.347 2.949", "H 1.207 3.319 1.628", "H -1.102 -3.111 0.291", "H -2.815 -2.134 1.702", "H -0.480 -1.574 2.061"], "the reactants' complex": ["Si -5.246 -1.180 1.127", "O -4.076 -0.535 0.164", "Si -2.643 0.143 -0.171", "O -1.884 0.581 1.207", "Si -1.506 0.058 2.737", "O -1.725 -0.946 -0.976", "Si -1.590 -2.587 -1.190", "H -2.807 1.331 -1.007", "O 0.169 2.933 -1.933", "C 1.597 0.584 0.247", "N 2.486 -0.622 0.290", "C 3.857 -0.216 0.737", "C 2.568 -1.228 -1.078", "C 1.923 -1.625 1.251", "O -0.144 0.578 -3.043", "O 2.751 3.236 -2.099", "O -0.551 3.242 0.568", "H -4.746 -1.257 2.521", "H -6.447 -0.317 1.067", "H -5.570 -2.538 0.632", "H -0.223 0.683 3.121", "H -2.577 0.478 3.668", "H -1.384 -1.418 2.737", "H -0.535 -2.806 -2.202", "H -2.883 -3.136 -1.661", "H -1.211 -3.223 0.093", "H -0.289 3.601 -2.463", "H 2.021 1.305 -0.458", "H 1.545 1.014 1.253", "H 0.604 0.268 -0.085", "H 3.780 0.226 1.737", "H 4.251 0.518 0.024", "H 4.495 -1.107 0.761", "H 3.223 -2.106 -1.032", "H 2.978 -0.479 -1.765", "H 1.560 -1.519 -1.393", "H 2.577 -2.504 1.263", "H 1.879 -1.166 2.245", "H 0.916 -1.902 0.917", "H -0.620 0.046 -2.385", "H -0.042 1.490 -2.611", "H 3.045 3.437 -1.199", "H -0.285 3.114 -0.404", "H 1.739 3.140 -2.028", "H -0.980 2.409 0.819"], "saddle 1": ["Si 0.875 2.121 -1.635", "O -0.195 1.561 -0.523", "Si -0.686 1.641 1.031", "O -1.066 0.189 1.678", "Si -2.291 -0.912 1.737", "O 0.711 2.033 1.846", "Si 1.468 1.713 3.265", "H -1.597 2.740 1.344", "O -2.899 1.152 -0.252", "C 0.793 -1.839 -0.883", "N 1.935 -2.062 0.063", "C 1.400 -2.385 1.426", "C 2.772 -0.821 0.141", "C 2.776 -3.201 -0.428", "O -2.828 3.378 -1.533", "O -2.342 -0.398 -2.219", "O -2.164 1.890 -3.805", "H 2.205 2.332 -1.014", "H 0.399 3.406 -2.199", "H 0.994 1.113 -2.712", "H -3.584 -0.301 2.121", "H -2.421 -1.685 0.484", "H -1.902 -1.858 2.815", "H 2.612 2.645 3.397", "H 1.971 0.318 3.296", "H 0.543 1.909 4.411", "H -3.752 1.070 0.195", "H 1.202 -1.613 -1.874", "H 0.199 -0.996 -0.519", "H 0.186 -2.750 -0.916", "H 2.247 -2.551 2.102", "H 0.785 -3.289 1.352", "H 0.799 -1.537 1.770", "H 2.149 -0.006 0.525", "H 3.610 -1.007 0.822", "H 3.139 -0.583 -0.864", "H 3.601 -3.355 0.278", "H 2.148 -4.098 -0.484", "H 3.165 -2.944 -1.421", "H -3.732 3.722 -1.572", "H -2.892 2.502 -0.985", "H -3.111 -0.948 -2.425", "H -2.620 0.167 -1.403", "H -2.208 1.017 -3.350", "H -2.398 2.517 -3.082"], "intermediate 1": ["Si -1.075 2.790 -0.717", "O -0.205 1.910 0.352", "Si 1.257 0.934 0.120", "O 2.754 -0.101 -0.057", "Si 3.160 -1.435 0.796", "O 0.762 0.497 -1.426", "Si 1.419 -0.449 -2.597", "H 0.878 0.136 1.315", "O 2.212 2.323 0.251", "C -1.142 -2.529 0.272", "N -2.414 -1.794 -0.023", "C -3.573 -2.736 0.090", "C -2.354 -1.236 -1.414", "C -2.581 -0.671 0.956", "O 4.867 1.186 -1.194", "O 1.625 3.961 2.441", "O -0.723 2.392 2.960", "H -1.877 3.781 0.049", "H -2.021 1.955 -1.500", "H -0.214 3.533 -1.676", "H 4.409 -1.998 0.223", "H 3.402 -1.126 2.232", "H 2.103 -2.480 0.737", "H 0.454 -0.447 -3.726", "H 1.603 -1.853 -2.154", "H 2.712 0.082 -3.093", "H 3.161 2.163 0.140", "H -1.199 -2.933 1.289", "H -0.307 -1.827 0.189", "H -1.031 -3.340 -0.458", "H -3.432 -3.551 -0.630", "H -4.493 -2.184 -0.134", "H -3.603 -3.130 1.113", "H -1.503 -0.550 -1.472", "H -3.289 -0.703 -1.616", "H -2.226 -2.068 -2.117", "H -2.605 -1.092 1.968", "H -1.737 0.019 0.845", "H -3.523 -0.156 0.734", "H 4.619 1.409 -2.104", "H 4.112 0.644 -0.859", "H 0.823 3.503 2.768", "H 1.873 3.432 1.649", "H -0.578 2.142 2.011", "H -0.501 1.595 3.464"], "saddle 2": ["Si 0.169 2.942 -0.437", "O -0.296 1.427 -0.889", "Si 0.319 0.200 -1.784", "O -0.259 0.130 -3.315", "Si 0.319 0.473 -4.821", "O 1.872 0.757 -2.064", "Si 3.432 0.357 -1.773", "H -1.798 -0.539 -1.416", "O 0.670 -1.205 -1.024", "C 0.472 -1.919 2.721", "N 0.333 -0.440 2.924", "C 0.257 -0.141 4.390", "C -0.916 0.042 2.249", "C 1.521 0.256 2.332", "O -3.177 -1.150 -3.403", "O -1.587 -2.634 -0.251", "O -3.444 0.792 -0.103", "H 0.283 3.824 -1.625", "H -0.878 3.466 0.470", "H 1.469 2.914 0.275", "H -0.749 0.132 -5.788", "H 0.651 1.913 -4.941", "H 1.528 -0.333 -5.118", "H 3.778 -0.941 -2.407", "H 4.291 1.419 -2.348", "H 3.696 0.257 -0.315", "H -0.057 -1.779 -0.699", "H -0.410 -2.413 3.145", "H 0.539 -2.117 1.646", "H 1.382 -2.256 3.231", "H 1.179 -0.495 4.867", "H -0.613 -0.661 4.807", "H 0.152 0.943 4.519", "H -1.001 1.124 2.406", "H -0.844 -0.181 1.182", "H -1.774 -0.477 2.692", "H 2.424 -0.110 2.834", "H 1.406 1.335 2.488", "H 1.561 0.027 1.262", "H -3.989 -1.517 -3.023", "H -2.621 -0.907 -2.605", "H -1.748 -2.471 0.691", "H -1.854 -1.771 -0.711", "H -2.918 1.463 0.357", "H -2.770 0.267 -0.626"], "intermediate 2": ["Si -0.531 2.843 -0.207", "O -0.190 1.271 -0.543", "Si 0.375 0.134 -1.556", "O -0.258 0.483 -3.031", "Si 0.012 0.172 -4.634", "O 1.992 0.267 -1.672", "Si 3.492 -0.275 -1.270", "H -2.177 -2.037 -0.677", "O 0.004 -1.347 -1.059", "C 1.390 -1.646 2.229", "N 0.857 -0.431 2.928", "C 1.015 -0.595 4.409", "C -0.596 -0.261 2.594", "C 1.620 0.778 2.477", "O -3.087 -1.739 -3.095", "O -3.110 1.152 -2.615", "O -3.334 0.096 -0.062", "H -1.653 2.872 0.760", "H 0.660 3.489 0.394", "H -0.913 3.561 -1.446", "H 1.162 0.979 -5.110", "H 0.303 -1.268 -4.832", "H -1.212 0.553 -5.371", "H 3.432 -1.704 -0.878", "H 4.375 -0.114 -2.448", "H 4.019 0.525 -0.139", "H -1.008 -1.648 -0.885", "H 0.839 -2.522 2.591", "H 1.237 -1.522 1.152", "H 2.457 -1.741 2.461", "H 2.080 -0.724 4.633", "H 0.448 -1.479 4.724", "H 0.627 0.304 4.902", "H -0.969 0.629 3.113", "H -0.691 -0.138 1.510", "H -1.135 -1.155 2.927", "H 2.676 0.640 2.736", "H 1.211 1.658 2.987", "H 1.504 0.878 1.394", "H -3.195 -0.767 -3.099", "H -2.729 -1.914 -2.186", "H -2.153 1.121 -2.788", "H -3.195 0.871 -1.672", "H -2.785 0.522 0.613", "H -2.864 -0.771 -0.259"], "saddle 3": ["Si -0.292 2.938 -0.335", "O -0.384 1.316 -0.669", "Si 0.235 0.151 -1.623", "O -0.293 0.428 -3.141", "Si 0.257 0.555 -4.701", "O 1.846 0.218 -1.591", "Si 3.351 -0.391 -1.309", "H -3.054 -2.025 0.162", "O -0.211 -1.314 -1.089", "C 1.360 -1.651 2.246", "N 0.861 -0.396 2.898", "C 1.015 -0.509 4.384", "C -0.586 -0.199 2.557", "C 1.656 0.774 2.403", "O -2.958 -2.349 -2.312", "O -3.284 0.502 -2.840", "O -3.212 0.415 -0.076", "H -1.150 3.187 0.842", "H 1.112 3.303 -0.038", "H -0.778 3.712 -1.501", "H 1.146 1.734 -4.818", "H 1.001 -0.673 -5.070", "H -0.932 0.717 -5.565", "H 4.151 -0.253 -2.547", "H 3.978 0.380 -0.212", "H 3.250 -1.819 -0.926", "H -1.143 -1.596 -1.120", "H 0.786 -2.498 2.641", "H 1.209 -1.565 1.165", "H 2.425 -1.765 2.479", "H 2.077 -0.662 4.613", "H 0.423 -1.364 4.731", "H 0.655 0.419 4.844", "H -0.937 0.717 3.048", "H -0.676 -0.107 1.471", "H -1.150 -1.068 2.914", "H 2.707 0.624 2.676", "H 1.263 1.685 2.869", "H 1.554 0.829 1.315", "H -3.118 -1.437 -2.631", "H -3.056 -2.262 -1.312", "H -2.344 0.632 -3.052", "H -3.316 0.543 -1.851", "H -2.294 0.719 0.018", "H -3.148 -0.597 0.051"], "the products' complex": ["Si -3.181 -0.268 3.667", "O -2.853 -0.017 2.077", "Si -1.590 -0.027 1.012", "O -1.440 -1.584 0.492", "Si -1.266 -3.141 0.975", "O -0.245 0.245 1.923", "Si 0.845 1.238 2.630", "H -2.037 3.136 2.864", "O -1.787 0.972 -0.188", "C 2.328 -1.296 -0.025", "N 2.112 -0.821 -1.431", "C 3.396 -0.927 -2.196", "C 1.065 -1.671 -2.087", "C 1.654 0.607 -1.415", "O -1.926 0.253 -2.702", "O -0.671 2.682 -3.360", "O -0.634 3.284 -0.617", "H -4.652 -0.341 3.829", "H -2.649 0.845 4.492", "H -2.570 -1.541 4.128", "H -2.509 -3.621 1.630", "H -0.989 -3.969 -0.222", "H -0.139 -3.269 1.933", "H 2.092 0.472 2.865", "H 0.326 1.729 3.929", "H 1.147 2.399 1.757", "H -1.051 2.395 -0.388", "H 3.102 -0.673 0.437", "H 1.386 -1.199 0.523", "H 2.647 -2.344 -0.057", "H 4.146 -0.294 -1.706", "H 3.218 -0.585 -3.222", "H 3.719 -1.975 -2.192", "H 0.139 -1.583 -1.511", "H 0.914 -1.308 -3.110", "H 1.416 -2.709 -2.095", "H 1.530 0.943 -2.450", "H 2.412 1.211 -0.903", "H 0.698 0.662 -0.886", "H -1.901 0.482 -1.719", "H -2.866 0.254 -2.937", "H -0.579 2.992 -2.430", "H -1.118 1.812 -3.252", "H -1.877 3.284 2.135", "H 0.239 3.266 -0.198"]}, "run_times": ["search by a learned potential (OrbMol-v2) plus a model of solvation (45 atoms): 1,210 s on 32 vCPUs (AMD EPYC).", "convergence of saddles, with the descents to their ends, by B3LYP-D4 in C-PCM water, in PySCF, 4 runs (45 atoms): 2,367 to 7,593 s each on 16 vCPUs (AMD EPYC, Intel Xeon).", "relaxation of the lowest candidates by B3LYP-D4 in C-PCM water, in PySCF, 5 runs (45 atoms): 379 to 1,838 s each on 16 vCPUs (AMD EPYC).", "vibrations by B3LYP-D4 in C-PCM water, in PySCF, 14 runs (45 atoms): 1,277 to 1,910 s each on 32 vCPUs (AMD EPYC, Intel Xeon).", "search by a learned potential (OrbMol-v2) plus a model of solvation, 3 runs (17 to 28 atoms): 213 to 2,044 s each on 16 vCPUs (AMD EPYC).", "relaxation of the lowest candidates by B3LYP-D4 in C-PCM water, in PySCF, 3 runs (17 to 28 atoms): 175 to 419 s each on 8 vCPUs (AMD EPYC).", "vibrations by B3LYP-D4 in C-PCM water, in PySCF, 3 runs (17 to 28 atoms): 191 to 659 s each on 16 vCPUs (AMD EPYC).", "search by a learned potential (OrbMol-v2) plus a model of solvation, 2 runs (2 to 3 atoms): 10 to 13 s each on 4 vCPUs (AMD EPYC).", "relaxation of the lowest candidates by B3LYP-D4 in C-PCM water, in PySCF, 2 runs (2 to 3 atoms): 12 to 17 s each on 4 vCPUs (AMD EPYC).", "vibrations by B3LYP-D4 in C-PCM water, in PySCF, 2 runs (2 to 3 atoms): 4 to 7 s each on 4 vCPUs (AMD EPYC).", "def2-TZVPD single points in PySCF, in four functionals in SMD water, and in ωB97M-V also in C-PCM and a vacuum, 7 runs (45 atoms): 785 to 1,349 s each on 16 vCPUs (AMD EPYC, Intel Xeon).", "def2-TZVPD single points in PySCF, in four functionals in SMD water, and in ωB97M-V also in C-PCM and a vacuum, 5 runs (2 to 28 atoms): 5 to 758 s each on 4 vCPUs (AMD EPYC)."]}